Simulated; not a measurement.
{"material": "amorphous SiO₂/largely crystalline HfO₂ with an oxide layer of 50% La and 50% Ta", "family": "dipole layers between amorphous silica and largely crystalline hafnia", "design": {"dopant": "La", "codopant": "Ta", "share": 50}, "added_cations_1e14_per_cm2": {"La": 3.63, "Ta": 3.63}, "method": "Learned potentials made this structure. NEP89 quenched the two films, and PET-MAD relaxed them, and then, with every mass set to 25 u, melted the middle of the stack at 5000 K, held it at 3200 K for 4.5 ps, cooled it to 1400 K in 9 ps and then to 100 K, and relaxed it. r²SCAN at 500 eV (PAW, Γ point, dipole correction) then relaxed it for up to 12 steps, towards 0.12 eV/Å. Atoms tagged 0 stayed where the potentials put them, and those tagged 2 moved as one body. The undoped stacks' and crystalline oxides' values were calculated beforehand in the DFT code, with the same PAW files. A threshold shift is the vacuum step of a blank, which is the same stack with a layer of HfO₂, less this stack's.", "check_against_measurements": "This method missed its check: for six elements, differences between mean shifts were 0.32 V off, where 0.25 was allowed and predicting no change gives 0.44. That supports a large change's direction, and not its size. The other quantities are unchecked.", "limits": "There is no silicon channel, gate metal or fixed charge, and the layer was put at the interface by hand. The potentials have no explicit long-range electrostatics. PET-MAD's energies favour large dipoles more than r²SCAN's do, so it probably exaggerates differences between layers. The slab's free faces can set its gap. The melt's height is fixed by an assumed volume for each oxide, which the added thickness mostly repeats.", "note": "This is one small glass. Its step scatters from glass to glass by 0.6 to 1.2 V, depending on the layer, so only the mean of many is a prediction. A state's shares are as the DFT code divides it among the atoms, and another division would give other shares.", "zero_of_the_shifts": "The blank only adds HfO₂ to HfO₂, which should shift nothing, yet its vacuum step lies 0.26 ± 0.05 V from that of the stack with no layer, for an unknown cause. So the zero of these shifts is unsure by about that much, and those from the blank were mostly more negative than the measured ones.", "threshold_shift_of_all_cells_V": {"mean": -0.384, "standard_error": 0.066, "cells": 128, "mean_from_the_stack_with_no_layer": -0.119}, "r2SCAN": {"vacuum_step_hafnia_less_silica_eV": -0.77, "slab_gap_eV": 4.055, "highest_filled_state_shares": {"O": 0.95, "Si": 0.0, "Hf": 0.05, "Ta": 0.0, "La": 0.0}, "lowest_empty_state_shares": {"O": 0.07, "Si": 0.0, "Hf": 0.01, "Ta": 0.01, "La": 0.92}, "threshold_shift_V": -0.926, "largest_force_left_eV_per_angstrom": 0.421, "dopants": {"La": {"effective_coordination_number": 4.88, "oxygen_bond_angstrom": 2.392, "share_of_its_oxygens_on_Si": 0.22, "share_of_its_oxygens_on_Hf": 0.56}, "Ta": {"effective_coordination_number": 4.32, "oxygen_bond_angstrom": 1.903, "share_of_its_oxygens_on_Si": 0.29, "share_of_its_oxygens_on_Hf": 0.35}}, "Si_O_Si_bridges": 44, "oxygens_on_one_Si": 8, "O_O_bonds": 0}, "structure_from_the_learned_potentials": {"cell_angstrom": [10.5, 10.5, 30.0], "elements": "O O O O O Si Si O O O O O O O Si O O Si O O O Si Si Si Si O O Si O O O Si O Si O O O O O O O Si O O O Si O Si O O Si Si O O Si O Si O O Si Si O O O Si O Si O O Si O Si O O O O Hf Hf O Hf Hf O O O O O O O O Hf O O Hf Hf O Hf O Hf Hf O O O Hf O Hf Hf O Hf O Hf O O O O Hf O Hf Hf O Hf O Hf O Hf O O O O O O O O O O O O O O O Hf Hf Hf O O O O O Ta La O O O O La O O O O Ta O Ta La O La O O O Ta", "tags": "000100001100000111100001011101001111100100100110101111101101001110011110211212212211111222212122211111211222112122121222111211122212112221212112111111111111111111111111", "positions_angstrom": [[8.595, 2.858, 5.384], [7.49, 2.323, 7.694], [4.572, 2.184, 7.978], [4.353, 6.92, 12.528], [8.938, 7.068, 8.635], [7.246, 3.088, 6.285], [4.482, 1.883, 6.389], [7.182, 4.684, 6.568], [8.061, 3.085, 11.754], [4.661, 0.14, 9.723], [0.291, 10.341, 8.048], [3.583, 8.041, 5.932], [9.866, 8.601, 6.342], [5.073, 6.066, 6.496], [10.054, 2.414, 5.986], [10.196, 4.725, 11.718], [1.882, 6.508, 11.964], [4.563, 1.77, 9.545], [3.52, 1.474, 12.529], [5.875, 2.416, 5.705], [7.478, 7.368, 6.534], [3.532, 6.531, 6.536], [8.811, 2.454, 8.616], [4.604, 8.218, 13.581], [6.568, 6.095, 7.071], [8.996, 3.784, 9.471], [3.103, 2.25, 10.144], [2.462, 1.274, 11.344], [2.935, 6.519, 8.057], [3.43, 5.412, 10.277], [10.207, 0.818, 5.648], [3.209, 9.513, 6.52], [1.027, 1.758, 11.963], [8.918, 8.526, 11.437], [0.93, 2.831, 17.102], [3.204, 8.94, 13.949], [8.964, 1.148, 9.518], [2.65, 5.409, 5.722], [6.499, 6.269, 8.692], [5.767, 2.47, 10.41], [4.184, 0.282, 6.144], [2.167, 3.931, 6.263], [0.935, 5.768, 9.697], [8.343, 9.506, 8.161], [10.048, 2.59, 7.596], [7.705, 6.719, 9.686], [5.972, 2.715, 13.097], [9.527, 10.202, 9.058], [7.87, 5.563, 10.799], [0.786, 3.398, 5.56], [3.334, 6.78, 11.248], [0.835, 1.804, 13.614], [9.796, 9.475, 10.459], [3.562, 8.127, 10.392], [0.476, 6.096, 11.253], [2.064, 4.099, 7.898], [3.405, 9.586, 9.694], [2.26, 10.335, 10.582], [1.741, 9.798, 5.924], [8.806, 4.262, 10.988], [8.673, 8.107, 7.366], [3.147, 9.31, 8.122], [9.932, 7.272, 11.624], [5.741, 9.235, 13.042], [7.078, 10.158, 13.127], [3.262, 2.797, 5.859], [2.335, 5.307, 8.968], [7.571, 8.04, 10.628], [7.028, 0.654, 11.852], [6.692, 2.22, 11.745], [8.406, 9.209, 12.832], [0.245, 10.005, 6.458], [3.912, 2.662, 24.549], [4.945, 0.893, 19.015], [5.023, 2.65, 20.93], [1.47, 2.661, 24.61], [8.87, 0.816, 20.507], [2.62, 4.41, 24.184], [9.12, 7.91, 22.596], [0.977, 9.735, 19.106], [0.031, 6.16, 23.086], [9.16, 9.665, 24.546], [5.014, 6.126, 20.793], [7.439, 4.287, 18.887], [2.26, 4.322, 18.888], [4.94, 9.602, 20.963], [0.897, 9.761, 16.833], [9.16, 2.664, 24.548], [6.718, 2.662, 24.603], [2.619, 0.91, 24.183], [6.4, 0.913, 22.785], [6.376, 9.279, 17.119], [7.866, 4.412, 24.177], [3.646, 4.303, 20.47], [1.47, 9.658, 24.608], [0.033, 2.662, 23.08], [9.122, 0.918, 22.592], [0.913, 2.635, 19.176], [3.554, 0.938, 20.49], [7.662, 9.659, 20.85], [9.884, 2.176, 14.151], [4.501, 8.31, 18.751], [2.619, 7.909, 24.186], [10.179, 4.362, 19.092], [1.048, 5.958, 19.318], [5.281, 6.162, 23.076], [6.395, 4.413, 22.786], [7.866, 7.911, 24.178], [3.034, 8.113, 16.385], [6.288, 2.52, 19.092], [3.872, 0.913, 22.598], [10.219, 2.568, 20.933], [6.719, 6.163, 24.601], [3.912, 9.665, 24.555], [8.767, 7.954, 20.46], [3.871, 7.916, 22.599], [3.427, 7.952, 20.484], [7.869, 0.913, 24.175], [1.148, 0.911, 22.794], [0.035, 9.66, 23.079], [10.277, 6.37, 20.836], [8.788, 4.277, 20.496], [1.22, 0.323, 14.215], [5.282, 2.662, 23.077], [5.756, 6.356, 17.325], [9.572, 8.751, 18.661], [2.54, 6.079, 20.716], [1.146, 4.413, 22.798], [1.472, 6.16, 24.616], [3.915, 6.162, 24.552], [10.287, 9.685, 20.909], [6.72, 9.663, 24.604], [7.803, 6.045, 20.713], [2.427, 9.711, 20.661], [9.117, 4.418, 22.593], [3.868, 4.416, 22.596], [9.16, 6.161, 24.557], [7.693, 2.512, 20.614], [1.148, 7.906, 22.797], [6.174, 9.644, 19.344], [5.281, 9.663, 23.08], [6.317, 5.914, 19.266], [7.175, 0.544, 14.522], [6.397, 7.913, 22.787], [0.696, 6.126, 17.292], [10.096, 0.94, 18.83], [4.886, 4.09, 18.829], [2.277, 9.906, 15.47], [3.303, 2.916, 16.93], [5.217, 7.619, 14.958], [3.439, 0.602, 16.076], [7.547, 0.645, 18.826], [1.811, 2.972, 14.266], [10.213, 3.972, 15.498], [2.183, 0.969, 18.864], [3.02, 5.08, 15.9], [7.105, 7.811, 19.208], [7.85, 3.663, 15.197], [1.91, 6.502, 15.966], [1.803, 7.868, 19.092], [5.076, 7.96, 16.842], [8.85, 10.264, 17.079], [0.789, 6.179, 14.594], [3.762, 3.62, 13.205], [6.423, 2.144, 16.989], [4.812, 3.207, 15.19], [2.434, 2.652, 20.716], [6.553, 2.418, 15.139]]}, "structure_after_r2SCAN": {"cell_angstrom": [10.5, 10.5, 30.0], "elements": "O O O O O Si Si O O O O O O O Si O O Si O O O Si Si Si Si O O Si O O O Si O Si O O O O O O O Si O O O Si O Si O O Si Si O O Si O Si O O Si Si O O O Si O Si O O Si O Si O O O O Hf Hf O Hf Hf O O O O O O O O Hf O O Hf Hf O Hf O Hf Hf O O O Hf O Hf Hf O Hf O Hf O O O O Hf O Hf Hf O Hf O Hf O Hf O O O O O O O O O O O O O O O Hf Hf Hf O O O O O Ta La O O O O La O O O O Ta O Ta La O La O O O Ta", "tags": "000100001100000111100001011101001111100100100110101111101101001110011110211212212211111222212122211111211222112122121222111211122212112221212112111111111111111111111111", "positions_angstrom": [[8.595, 2.858, 5.384], [7.49, 2.323, 7.694], [4.572, 2.184, 7.978], [4.518, 6.594, 12.33], [8.938, 7.068, 8.635], [7.246, 3.088, 6.285], [4.482, 1.883, 6.389], [7.182, 4.684, 6.568], [8.077, 3.007, 11.71], [4.746, 0.033, 9.672], [0.291, 10.341, 8.048], [3.583, 8.041, 5.932], [9.866, 8.601, 6.342], [5.073, 6.066, 6.496], [10.054, 2.414, 5.986], [10.227, 4.678, 11.678], [1.963, 6.43, 11.913], [4.606, 1.665, 9.527], [3.656, 1.152, 12.504], [5.875, 2.416, 5.705], [7.478, 7.368, 6.534], [3.532, 6.531, 6.536], [8.811, 2.454, 8.616], [4.771, 7.8, 13.451], [6.568, 6.095, 7.071], [8.995, 3.79, 9.454], [3.151, 2.072, 10.191], [2.555, 1.018, 11.353], [2.935, 6.519, 8.057], [3.44, 5.261, 10.208], [10.207, 0.818, 5.648], [3.209, 9.513, 6.52], [1.146, 1.495, 12.001], [8.986, 8.471, 11.41], [0.776, 1.772, 16.914], [3.371, 8.533, 13.797], [8.968, 1.148, 9.519], [2.65, 5.409, 5.722], [6.499, 6.269, 8.692], [5.814, 2.35, 10.4], [4.184, 0.282, 6.144], [2.167, 3.931, 6.263], [0.945, 5.784, 9.674], [8.343, 9.506, 8.161], [10.048, 2.59, 7.596], [7.718, 6.69, 9.686], [6.025, 2.5, 13.088], [9.527, 10.202, 9.058], [7.886, 5.534, 10.803], [0.786, 3.398, 5.56], [3.412, 6.628, 11.162], [0.884, 1.376, 13.641], [9.822, 9.461, 10.444], [3.715, 7.972, 10.316], [0.524, 6.05, 11.245], [2.064, 4.099, 7.898], [3.511, 9.448, 9.675], [2.339, 10.108, 10.576], [1.741, 9.798, 5.924], [8.815, 4.224, 10.985], [8.673, 8.107, 7.366], [3.147, 9.31, 8.122], [10.006, 7.237, 11.603], [5.854, 8.89, 12.938], [7.086, 9.93, 13.04], [3.262, 2.797, 5.859], [2.335, 5.307, 8.968], [7.619, 8.01, 10.624], [7.072, 0.482, 11.802], [6.754, 2.063, 11.724], [8.485, 9.085, 12.831], [0.245, 10.005, 6.458], [3.649, 1.526, 24.304], [4.711, -0.24, 18.833], [4.754, 1.547, 20.685], [1.207, 1.526, 24.364], [8.625, -0.254, 20.249], [2.356, 3.275, 23.938], [8.857, 6.775, 22.35], [0.752, 8.584, 18.943], [-0.232, 5.024, 22.84], [8.897, 8.53, 24.3], [4.764, 5.048, 20.57], [7.169, 3.181, 18.668], [1.972, 3.235, 18.705], [4.695, 8.464, 20.728], [0.83, 8.503, 16.505], [8.897, 1.529, 24.302], [6.455, 1.527, 24.357], [2.355, -0.225, 23.938], [6.136, -0.223, 22.539], [6.228, 8.268, 16.954], [7.602, 3.276, 23.931], [3.362, 3.229, 20.265], [1.207, 8.523, 24.363], [-0.23, 1.527, 22.834], [8.859, -0.217, 22.346], [0.71, 1.478, 18.924], [3.298, -0.227, 20.26], [7.432, 8.586, 20.584], [9.904, 1.808, 14.022], [4.388, 7.113, 18.545], [2.356, 6.774, 23.94], [9.912, 3.211, 18.799], [0.745, 4.837, 19.051], [5.018, 5.027, 22.83], [6.132, 3.277, 22.54], [7.603, 6.776, 23.932], [3.129, 7.499, 16.17], [5.982, 1.445, 18.916], [3.609, -0.223, 22.352], [9.972, 1.437, 20.67], [6.456, 5.028, 24.355], [3.649, 8.529, 24.309], [8.507, 6.833, 20.225], [3.607, 6.781, 22.353], [3.257, 6.786, 20.224], [7.606, -0.223, 23.929], [0.884, -0.224, 22.548], [-0.229, 8.524, 22.833], [10.014, 5.233, 20.584], [8.528, 3.172, 20.236], [1.185, -0.18, 14.123], [5.018, 1.527, 22.831], [5.672, 5.279, 16.996], [9.372, 7.615, 18.435], [2.257, 5.016, 20.469], [0.882, 3.278, 22.552], [1.209, 5.024, 24.37], [3.652, 5.027, 24.306], [10.04, 8.562, 20.672], [6.457, 8.528, 24.358], [7.539, 4.93, 20.458], [2.183, 8.485, 20.441], [8.854, 3.283, 22.347], [3.605, 3.281, 22.35], [8.897, 5.026, 24.311], [7.433, 1.414, 20.41], [0.884, 6.771, 22.551], [5.956, 8.561, 19.12], [5.018, 8.528, 22.834], [6.058, 4.84, 18.985], [7.065, 0.221, 14.462], [6.134, 6.778, 22.541], [0.048, 5.295, 17.189], [9.87, -0.218, 18.564], [4.619, 3.115, 18.664], [2.248, 9.212, 15.256], [3.142, 2.392, 16.667], [5.357, 6.971, 14.695], [3.188, -0.025, 16.039], [7.293, -0.364, 18.557], [1.91, 2.476, 14.357], [10.076, 3.312, 15.735], [1.907, -0.239, 18.705], [2.66, 4.809, 16.324], [6.909, 6.724, 18.975], [7.736, 3.051, 15.557], [1.48, 6.239, 16.278], [1.658, 6.728, 18.621], [4.971, 6.916, 16.578], [8.623, 9.071, 16.866], [0.762, 6.04, 14.657], [3.731, 3.332, 13.089], [5.827, 1.381, 16.81], [4.706, 3.017, 15.065], [2.205, 1.52, 20.456], [6.352, 1.996, 15.126]]}, "run_times": ["melt and quench of 2 cells with the learned potential PET-MAD, 64 runs (168 atoms): 2,310 to 6,753 s each on 4 vCPUs (AMD EPYC, Intel Xeon).", "r²SCAN relaxation, 128 runs (168 atoms): 128 to 709 s each on 16 vCPUs (AMD EPYC, Intel Xeon).", "HSE06 single point, 4 runs (168 atoms): 451 to 754 s each on 16 vCPUs (AMD EPYC)."]}